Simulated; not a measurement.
{"title": "Dissociative adsorption, on bare wurtzite ZnO(10-10): HfCl₄ dissociates at its bond to Cl", "sort": "dissociative adsorption", "process": "Steps of this sort occur in chemical vapour and atomic layer deposition. These molecules and this surface are one of many combinations that were calculated for comparison, and need not be a working process.", "equation": "HfCl₄ → HfCl₃* + Cl*", "notation": "A star marks what is bound to the surface.", "surface": "bare wurtzite ZnO(10-10)", "molecules": ["HfCl₄, hafnium tetrachloride"], "series": [{"series": "on several surfaces: HfCl₄ dissociates at its bond to Cl", "what_changes": "the surface", "here": "bare wurtzite ZnO(10-10)"}, {"series": "on bare wurtzite ZnO(10-10): MCl₄ dissociates at its bond to Cl", "what_changes": "the central atom M", "here": "Hf"}, {"series": "on bare wurtzite ZnO(10-10): HfL₄ dissociates at its bond to L", "what_changes": "the ligand L", "here": "Cl"}, {"series": "on bare wurtzite ZnO(10-10): HfCl₄ loses one Cl after another, the first as it arrives from the gas", "what_changes": "the number of ligands already lost", "here": 0}], "method": {"slab": "The slab was cut from the bulk crystal, with 4 bilayers, of which the lowest 2 are held. Its back is bare and relaxed. The cell has r²SCAN+rVV10's own lattice constants. For this record DFT relaxed all but the 64 held atoms of the slab's 128 (Zn₆₄O₆₄), in a periodic cell of 12.90 by 10.39 Å at 90° (1.34 nm²) that is 25 Å high.", "dft": "Plane-wave PAW DFT in our DFT code, with a cutoff of 540 eV (around which the plane waves fade out), the Γ point alone, Gaussian smearing of 0.01 eV and a dipole correction. Each gas is one molecule in a box, at the same cutoff. Structures were converged on r²SCAN+rVV10's own forces, to 0.03 eV/Å unless a doubt says otherwise, by our optimiser, in which a learned potential only chooses the next point. Each energy is then a single point with a search for lower electronic states, magnetic ones included. The values in HSE06-D3(BJ), rev-vdW-DF2, RPBE and ωB97M-V are such single points on r²SCAN+rVV10's structures, and not those methods' own minima or saddles. RPBE has no dispersion term, so can put a state that dispersion binds, as it does a large adsorbed molecule, far too high.", "search": "Paths were searched with the potential PET-MAD (PET-MAD-S 1.6, learned from r²SCAN without spin), with D3(BJ) added. From 8 choices of reacting atoms it relaxed 208 poses with the bonds half made, tried to climb from 32 of them to saddles, and drove the bonds from 20 other starts, and found 24 paths, repeats included. The choices were of these sorts: with the molecule's Hf brought to an O atom bonded to three Zn, and its Cl to a Zn atom bonded to three O, across the bond between those; with the molecule's Hf brought to an O atom bonded to three Zn, and its Cl to a Zn atom bonded to three O; with the molecule's Hf brought to an O atom bonded to four Zn, and its Cl to a Zn atom bonded to three O, across the bond between those. A second learned potential made 150 further searches for saddles and relaxed 200 poses of the adsorbed gas. 7 of the lowest paths were then tried in DFT. The record gives one that runs downhill from the gas if there is one, and otherwise the lowest, preferring those without side reactions. Each saddle has a negative curvature in DFT, and was followed down on both sides. A lower path, or another reaction altogether, may exist. Any barrier between the gas and the path's start wasn't searched for in DFT.", "zero_point_terms": "They are harmonic, from the vibrations of 13 atoms at and around the reacting bonds, with all the others held. Each is for r²SCAN+rVV10's own states, and needn't suit a method whose value is between others.", "warnings": "The optimiser's points go through the program's interface for dynamics, which can warn of a trajectory's energy whenever the search jumps to an unrelated structure. A real change of electronic state at a given structure shows against its single point, and is then listed as a doubt."}, "known_errors": ["This sort of step missed our check against measurements. Against 2 measured activation energies of water's and methanol's sticking on Si(001), with zero-point terms added, r²SCAN+rVV10 was off by 0.45 eV on average (123% of their mean size), and too low in each. On the same structures the error was 0.27 eV (74%) in HSE06-D3(BJ), 0.33 eV (92%) in rev-vdW-DF2, 0.15 eV (40%) in RPBE. An apparent activation energy of sticking is only a rough measure of the saddle's energy from the gas. No precursor was checked.", "In 97 random steps of this kind, searched with one potential, a second search with twice the tries found a path more than 0.1 eV lower, or one with no barrier, in 16, where barriers averaged 0.9 eV. Three slower ones hadn't ended, and neither search can find a mechanism that wasn't among its routes.", "On our structures, mostly of non-metals, VASP's single points repeated 133 of r²SCAN+rVV10's barriers to 0.008 eV on average (1% of their mean size), and 159 reaction energies to 0.012 eV (1%). A finer k-mesh moved such values by under 0.01 eV on average (under 1%), and by 0.17 eV at most.", "Energies are electronic ones, extrapolated to no smearing, with no zero-point, thermal or entropy terms and no spin–orbit coupling. They hold for this slab and coverage, and the slab's size wasn't varied for this case."], "reacting_bonds": {"site_and_mechanism": "with the molecule's Hf brought to an O atom bonded to three Zn, and its Cl to a Zn atom bonded to three O", "bonds_to_form": ["Hf129–O128", "Cl131–Zn114"], "bonds_to_break": ["Hf129–Cl131"]}, "outcome": "One saddle was found on the path.", "values": [{"quantity": "barrier", "definition": "The energy of the saddle less that of the path's start.", "eV": {"r²SCAN+rVV10": 0.39, "HSE06-D3(BJ)": 0.41, "rev-vdW-DF2": 0.36, "RPBE": 0.28, "ωB97M-V": 0.39}, "agreement": "The slab's 4 methods with dispersion span 0.05 eV, or 13% of r²SCAN+rVV10's value.", "zero_point_term_to_add_eV": {"r²SCAN+rVV10": -0.01}}, {"quantity": "saddle's energy from the gas", "definition": "The energy of the saddle less that of the reactants apart. It's negative where the saddle lies below the gas's level.", "eV": {"r²SCAN+rVV10": -3.66, "HSE06-D3(BJ)": -3.82, "rev-vdW-DF2": -3.09, "RPBE": -1.61, "ωB97M-V": -3.83}, "agreement": "The slab's 4 methods with dispersion agree on the sign, and span 0.74 eV, or 20% of r²SCAN+rVV10's value. RPBE, without dispersion, has the same sign as r²SCAN+rVV10.", "zero_point_term_to_add_eV": {"r²SCAN+rVV10": 0.01}}, {"quantity": "reverse barrier", "definition": "The energy of the saddle less that of the path's end.", "eV": {"r²SCAN+rVV10": 0.16, "HSE06-D3(BJ)": 0.13, "rev-vdW-DF2": 0.18, "RPBE": 0.26, "ωB97M-V": 0.14}, "agreement": "The slab's 4 methods with dispersion span 0.05 eV, or 31% of r²SCAN+rVV10's value.", "zero_point_term_to_add_eV": {"r²SCAN+rVV10": 0.0}}, {"quantity": "adsorption energy", "definition": "The energy of the path's start less that of the reactants apart. It's negative where the gas binds, before it reacts. Only places near the reacting sites were searched.", "eV": {"r²SCAN+rVV10": -4.05, "HSE06-D3(BJ)": -4.24, "rev-vdW-DF2": -3.45, "RPBE": -1.89, "ωB97M-V": -4.22}, "agreement": "The slab's 4 methods with dispersion agree on the sign, and span 0.79 eV, or 20% of r²SCAN+rVV10's value. RPBE, without dispersion, has the same sign as r²SCAN+rVV10.", "zero_point_term_to_add_eV": {"r²SCAN+rVV10": 0.03}}, {"quantity": "reaction energy", "definition": "The energy of the path's end less that of the reactants apart. It's negative where the step releases energy. The product is the minimum in which this path ends, and may not be the lowest.", "eV": {"r²SCAN+rVV10": -3.81, "HSE06-D3(BJ)": -3.96, "rev-vdW-DF2": -3.27, "RPBE": -1.87, "ωB97M-V": -3.97}, "agreement": "The slab's 4 methods with dispersion agree on the sign, and span 0.70 eV, or 18% of r²SCAN+rVV10's value. RPBE, without dispersion, has the same sign as r²SCAN+rVV10.", "zero_point_term_to_add_eV": {"r²SCAN+rVV10": 0.01}}], "rate_constants": {"about": "log₁₀ of rates in s⁻¹ over one saddle at one site, by harmonic transition-state theory. Each takes its method's energies, and r²SCAN+rVV10's quantum vibrations of the atoms that the zero-point terms cover, with those under 50 cm⁻¹ raised to that. The spread is that of the methods with dispersion. It isn't the whole error, since tunnelling, other paths, anharmonic motion and the other atoms' entropy are left out. None is given where a barrier is too low for the theory, or from a molecule that the method binds by under 3kT. They haven't been checked against measurements, and aren't rates of growth or etching.", "tables": [{"of": "From the path's start over the saddle. The molecule can desorb instead, so this doesn't rank gases by how readily they react.", "rates": [{"celsius": 100, "log10_per_second": {"r²SCAN+rVV10": 7.7, "HSE06-D3(BJ)": 7.4, "rev-vdW-DF2": 8.1, "RPBE": 9.2, "ωB97M-V": 7.6}, "spread_in_decades": 0.7}, {"celsius": 200, "log10_per_second": {"r²SCAN+rVV10": 8.8, "HSE06-D3(BJ)": 8.6, "rev-vdW-DF2": 9.1, "RPBE": 10.0, "ωB97M-V": 8.8}, "spread_in_decades": 0.5}, {"celsius": 300, "log10_per_second": {"r²SCAN+rVV10": 9.5, "HSE06-D3(BJ)": 9.3, "rev-vdW-DF2": 9.8, "RPBE": 10.5, "ωB97M-V": 9.5}, "spread_in_decades": 0.5}, {"celsius": 400, "log10_per_second": {"r²SCAN+rVV10": 10.0, "HSE06-D3(BJ)": 9.9, "rev-vdW-DF2": 10.3, "RPBE": 10.9, "ωB97M-V": 10.0}, "spread_in_decades": 0.4}]}, {"of": "Backwards from the path's end over the saddle.", "rates": [{"celsius": 100, "log10_per_second": {"r²SCAN+rVV10": 10.1, "HSE06-D3(BJ)": 10.4, "rev-vdW-DF2": 9.7, "RPBE": 8.7, "ωB97M-V": 10.3}, "spread_in_decades": 0.7}, {"celsius": 200, "log10_per_second": {"r²SCAN+rVV10": 10.5, "HSE06-D3(BJ)": 10.8, "rev-vdW-DF2": 10.3, "RPBE": 9.4, "ωB97M-V": 10.7}, "spread_in_decades": 0.5}, {"celsius": 300, "log10_per_second": {"r²SCAN+rVV10": 10.8, "HSE06-D3(BJ)": 11.0, "rev-vdW-DF2": 10.6, "RPBE": 9.9, "ωB97M-V": 10.9}, "spread_in_decades": 0.4}, {"celsius": 400, "log10_per_second": {"r²SCAN+rVV10": 11.0, "HSE06-D3(BJ)": 11.2, "rev-vdW-DF2": 10.8, "RPBE": 10.2, "ωB97M-V": 11.1}, "spread_in_decades": 0.4}]}]}, "notes": ["A separate search over sites and conformers found no product of this equation alone that lies more than 0.05 eV below this path's."], "states": {"about": "All of these are r²SCAN+rVV10's, unless a key names another method. An atom's number is its place in the cell, and a bonded neighbour is any atom within about 1.3 times the sum of the covalent radii, which at a saddle can be a mere contact. Energies count from the surface before the step, with any arriving gas far away. An imaginary wavenumber is from DFT's curvature along a direction that the optimiser's model gave, so its size is a lower limit. A slab's gap and edges are those of the whole thin slab at its k-points, surface states and underside included, so they aren't the material's own. Where a molecule has no bound empty level, its LUMO is a state of its box. The dipole is the whole cell's, and is positive where its positive end is on top.", "in_order": [{"state": "the surface before the step", "is": "a minimum", "bonded_neighbours_Å": {"Zn114": "O122 1.84, O108 1.91, O106 1.91", "O128": "Zn120 1.84, Zn98 1.91, Zn104 1.91"}, "bader_charges_e": {"Zn114": 1.25, "O128": -1.25}, "gap_eV": {"r²SCAN+rVV10": 1.26, "HSE06-D3(BJ)": 2.55}, "band_edges_from_the_vacuum_eV": {"r²SCAN+rVV10": {"highest_filled": -5.89, "lowest_empty": -4.63}, "HSE06-D3(BJ)": {"highest_filled": -6.7, "lowest_empty": -4.15}}, "dipole_e_Å": -0.01}, {"state": "the arriving gas", "is": "a molecule of HfCl₄", "lengths_Å": {"Hf129–Cl131": 2.3}, "bonded_neighbours_Å": {"Hf129": "Cl131 2.30, Cl130 2.30, Cl132 2.30, Cl133 2.30", "Cl131": "Hf129 2.30"}, "bader_charges_e": {"Hf129": 2.39, "Cl131": -0.6}, "homo_lumo_gap_eV": {"r²SCAN+rVV10": 5.88, "HSE06-D3(BJ)": 6.82}}, {"state": "the path's start", "is": "a minimum", "energy_eV": -4.05, "lengths_Å": {"Hf129–O128": 2.02, "Cl131–Zn114": 2.34, "Hf129–Cl131": 2.57}, "bonded_neighbours_Å": {"Zn114": "O108 1.90, O106 1.93, O122 2.07, Cl131 2.34", "O128": "Zn98 2.01, Zn104 2.03, Zn120 2.07, Hf129 2.02", "Hf129": "O122 2.01, O128 2.02, Cl130 2.54, Cl133 2.55, Cl132 2.57, Cl131 2.57", "Cl131": "Zn114 2.34, Hf129 2.57"}, "bader_charges_e": {"Zn114": 1.27, "O128": -1.29, "Hf129": 2.54, "Cl131": -0.63, "sum over the atoms from the gas": -0.04}, "gap_eV": {"r²SCAN+rVV10": 1.32, "HSE06-D3(BJ)": 2.6}, "dipole_e_Å": -0.29, "other_bonds_since_the_reactants": "Zn113–Cl130, Zn119–Cl133, Zn120–Cl132 and O122–Hf129 formed"}, {"state": "the saddle", "is": "a saddle", "energy_eV": -3.66, "lengths_Å": {"Hf129–O128": 2.0, "Cl131–Zn114": 2.22, "Hf129–Cl131": 3.5}, "angles_deg": {"Cl131–Hf129–O128": 125, "Hf129–Cl131–Zn114": 65}, "imaginary_wavenumber_per_cm": 75, "bonded_neighbours_Å": {"Zn114": "O106 1.93, O108 1.94, O122 2.17, Cl131 2.22", "O128": "Hf129 2.00, Zn120 2.04, Zn98 2.05, Zn104 2.05", "Hf129": "O122 1.97, O128 2.00, Cl132 2.43, Cl130 2.52, Cl133 2.52", "Cl131": "Zn114 2.22"}, "bader_charges_e": {"Zn114": 1.26, "O128": -1.28, "Hf129": 2.53, "Cl131": -0.65, "sum over the atoms from the gas": -0.05}, "gap_eV": {"r²SCAN+rVV10": 1.32, "HSE06-D3(BJ)": 2.6}, "dipole_e_Å": -0.29, "other_bonds_since_the_reactants": "Zn113–Cl130, Zn119–Cl133, Zn120–Cl132 and O122–Hf129 formed"}, {"state": "the path's end", "is": "a minimum", "energy_eV": -3.81, "lengths_Å": {"Hf129–O128": 2.02, "Cl131–Zn114": 2.3, "Hf129–Cl131": 4.32}, "bonded_neighbours_Å": {"Zn114": "O108 1.95, O106 1.96, O122 2.10, Cl131 2.30", "O128": "Zn120 1.96, Zn104 2.07, Zn98 2.10, Hf129 2.02", "Hf129": "O122 2.00, O128 2.02, Cl132 2.33, Cl130 2.50, Cl133 2.51", "Cl131": "Zn114 2.30, Zn116 2.40"}, "bader_charges_e": {"Zn114": 1.28, "O128": -1.29, "Hf129": 2.53, "Cl131": -0.61, "sum over the atoms from the gas": 0.0}, "gap_eV": {"r²SCAN+rVV10": 1.31, "HSE06-D3(BJ)": 2.58}, "dipole_e_Å": -0.34, "other_bonds_since_the_reactants": "Zn113–Cl130, Zn116–Cl131, Zn119–Cl133 and O122–Hf129 formed"}]}, "structures": {"about": "Positions in Å of the reacting groups and the atoms that hold them, with the vacuum along +z. The slab is periodic in its plane, so two bonded atoms may be printed a cell apart. The minima and saddles are r²SCAN+rVV10's.", "the path's start": "Zn98 0.00 10.59 13.90; Zn104 -3.18 10.38 14.52; O106 0.00 7.15 14.40; O108 3.20 7.16 14.39; Zn113 1.61 13.09 15.36; Zn114 1.62 7.73 15.27; Zn116 4.84 7.94 15.00; Zn119 -1.61 13.09 15.36; Zn120 -1.62 7.74 15.27; O122 1.34 9.79 15.16; O128 -1.34 9.79 15.16; Hf129 0.00 9.98 16.65; Cl130 1.62 11.82 17.36; Cl131 1.60 8.19 17.56; Cl132 -1.59 8.18 17.56; Cl133 -1.61 11.82 17.36", "the saddle": "Zn98 0.00 10.56 13.89; Zn104 -3.22 10.41 14.50; O106 0.06 7.17 14.39; O108 3.23 7.13 14.29; Zn113 1.63 13.10 15.35; Zn114 1.68 7.64 15.33; Zn116 4.74 7.92 15.18; Zn119 -1.62 13.13 15.33; Zn120 -1.55 7.80 15.21; O122 1.33 9.78 15.21; O128 -1.39 9.83 15.20; Hf129 0.00 10.13 16.61; Cl130 1.64 11.86 17.40; Cl131 2.62 7.92 17.32; Cl132 -0.85 8.07 17.60; Cl133 -1.63 11.90 17.37", "the path's end": "Zn98 0.07 10.49 13.93; Zn104 -3.23 10.44 14.50; O106 0.10 7.21 14.43; O108 3.21 7.16 14.23; Zn113 1.66 13.13 15.33; Zn114 1.74 7.71 15.37; Zn116 4.70 7.85 15.35; Zn119 -1.64 13.16 15.31; Zn120 -1.56 7.89 15.00; O122 1.37 9.78 15.33; O128 -1.41 9.83 15.27; Hf129 -0.02 10.38 16.63; Cl130 1.65 12.04 17.45; Cl131 3.16 7.49 17.16; Cl132 -0.24 8.51 18.02; Cl133 -1.72 12.06 17.40"}, "run_times": ["search for the step's paths with the learned potential PET-MAD and D3(BJ) (133 atoms): 2,401 s on 16 vCPUs (Intel Xeon).", "first guesses at the step's saddles with the learned potential PET-MAD and D3(BJ) (133 atoms): 315 s on 16 vCPUs (Intel Xeon).", "searches for saddles and their ends with a learned potential, and not DFT, 3 runs (133 atoms): 8 to 75 s each on one shared H100.", "turning groups about their bonds, with no energies: 2 s on 4 vCPUs (AMD EPYC).", "relaxations with a learned potential, and not DFT, 2 runs (133 atoms): 25 to 53 s each on one shared H100.", "checks of the proposed structures with the learned potential PET-MAD and D3(BJ), 2 runs (133 atoms): 22 to 244 s each on 8 vCPUs (AMD EPYC).", "r²SCAN+rVV10 relaxation in our DFT code, with the learned potential PET-MAD choosing the steps, 8 runs (128 to 133 atoms): 42 to 119 s each on 16 vCPUs (AMD EPYC, Intel Xeon).", "r²SCAN+rVV10 single point in our DFT code, with a search for lower electronic states, 11 runs (128 to 133 atoms): 47 to 170 s each on 16 vCPUs (AMD EPYC).", "r²SCAN+rVV10 relaxation of a molecule in our DFT code, with the learned potential PET-MAD choosing the steps (5 atoms): 17 s on 8 vCPUs (AMD EPYC).", "r²SCAN+rVV10 single point of a molecule in our DFT code, with a search for lower electronic states (5 atoms): 31 s on 8 vCPUs (AMD EPYC).", "r²SCAN+rVV10 search for saddles and their ends in our DFT code, with the learned potential PET-MAD choosing the steps (133 atoms): 936 s on 16 vCPUs (AMD EPYC).", "search for the lowest product with the learned potential PET-MAD and D3(BJ) (133 atoms): 248 s on 16 vCPUs (Intel Xeon).", "rev-vdW-DF2 single point of a molecule in our DFT code, with a search for lower electronic states (5 atoms): 22 s on 8 vCPUs (AMD EPYC).", "RPBE single point of a molecule in our DFT code, with a search for lower electronic states (5 atoms): 8 s on 8 vCPUs (AMD EPYC).", "HSE06-D3(BJ) single point of a molecule in our DFT code, with a search for lower electronic states (5 atoms): 24 s on 8 vCPUs (AMD EPYC).", "ωB97M-V single point of a molecule in our DFT code, with a search for lower electronic states (5 atoms): 49 s on 8 vCPUs (AMD EPYC).", "rev-vdW-DF2 single point in our DFT code, with a search for lower electronic states (128 atoms): 34 s on 16 vCPUs (AMD EPYC).", "RPBE single point in our DFT code, with a search for lower electronic states (128 atoms): 28 s on 16 vCPUs (AMD EPYC).", "HSE06-D3(BJ) single point in our DFT code, with a search for lower electronic states (128 atoms): 14 s on one H200.", "ωB97M-V single point in our DFT code, with a search for lower electronic states (128 atoms): 24 s on one H200.", "rev-vdW-DF2 single points on 3 structures in our DFT code, with a search for lower electronic states (133 atoms): 183 s on 16 vCPUs (AMD EPYC).", "RPBE single points on 3 structures in our DFT code, with a search for lower electronic states (133 atoms): 112 s on 16 vCPUs (AMD EPYC).", "HSE06-D3(BJ) single points on 3 structures in our DFT code, with a search for lower electronic states (133 atoms): 49 s on one H200.", "ωB97M-V single points on 3 structures in our DFT code, with a search for lower electronic states (133 atoms): 78 s on one H200.", "r²SCAN+rVV10 force constants by finite differences in our DFT code, 4 runs (128 to 133 atoms): 434 to 936 s each on 16 vCPUs (AMD EPYC).", "r²SCAN+rVV10 force constants by finite differences in our DFT code (5 atoms): 82 s on 8 vCPUs (AMD EPYC)."]}